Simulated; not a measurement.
{"formula": "K2TeOF4", "space_group": "Cmcm", "property": "effective masses", "method": {"name": "r²SCAN without spin–orbit coupling or phonons, as the bare bands' conductivity masses, averaged over each edge's carriers at 300 K", "program": "The DFT code and BoltzTraP2 26.3.1", "known_error": "We have no test on bands as narrow as its holes', whose masses depend strongly on the functional, and whose real carriers often hop as small polarons, while in our tests the electrons' masses of 12 semiconductors were 8% off HSE06's."}, "notes": ["A carrier's mass is the harmonic mean over directions.", "The distance to the next band is the least at one k-point, among the states within 0.1 eV of the edge.", "Spin–orbit coupling on its heavy atoms can change the masses markedly.", "Coordinates of k are in the reciprocal axes of the conventional cell.", "The remaining notes are on the crystal's structure and ground state.", "The gap of a halide in r²SCAN is typically 25 to 35% too narrow, by our tests."], "values": {"electron_mass_mₑ": 1.9, "electron_masses_by_direction_mₑ": {"along a": 1.5, "along b": 1.7, "along c": 3.0}, "electron_density_of_states_mass_mₑ": 2.7, "effective_density_of_conduction_states_at_300_K_per_cm3": 1.1e+20, "conduction_bottom_at": "near k = (0, 1, 0.2)", "distance_to_the_next_conduction_band_eV": 0.33, "hole_mass_mₑ": 18, "hole_masses_by_direction_mₑ": {"along c": 13, "along a": 17, "along b": 31}, "hole_density_of_states_mass_mₑ": 25, "effective_density_of_valence_states_at_300_K_per_cm3": 3e+21, "valence_top_at": "near k = (0.5, 0, 0)", "distance_to_the_next_valence_band_eV": 0.0}, "structure": {"cell": {"a": 6.257, "b": 13.48, "c": 6.638}, "sites": [["K", "4c", 0, 0.0616, 0.25], ["K", "4c", 0, 0.7463, 0.25], ["Te", "4c", 0, 0.3943, 0.25], ["O", "4c", 0, 0.2612, 0.25], ["F", "16h", 0.2401, 0.3892, 0.0346]], "relaxed_in": "r²SCAN", "starting_structure": "a calculated one from the Materials Project"}, "ground_state": {"method": "r²SCAN", "program": "dft", "energy_above_hull_meV_per_atom": 9, "magnetic_order": "none"}, "run_times": {"this_property": ["r²SCAN single point with band energies, 2 runs (16 atoms, 36 k-points): 10 s (bands at 2 k-points) and 12 s (bands at 42 k-points) on 4 vCPUs (AMD EPYC).", "r²SCAN single point with band energies, 5 runs (16 atoms, 36 k-points): from 10 s (bands at 76 k-points) to 16 s (bands at 320 k-points) on 16 vCPUs (AMD EPYC), summing to 68 s.", "BoltzTraP2, band interpolation and Boltzmann transport (16 atoms, 8 bands, 519 irreducible k-points): 15 s on 4 vCPUs (AMD EPYC).", "Together these used 21 vCPU-minutes."]}}